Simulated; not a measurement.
{"formula": "Be(OH)2", "space_group": "P2_12_12_1", "property": "infrared spectrum", "method": {"name": "r²SCAN, from the harmonic vibrations at Γ and the Born charges", "program": "dft", "known_error": "In our tests of r²SCAN on 200 measured infrared and Raman lines of 41 crystals, half of the frequencies were within 1.6% and nine in ten within 7%, soft ones worst, but no intensity was compared with a measurement."}, "notes": ["By symmetry, the optical modes are 15A, seen in Raman spectra alone; and 14B1 + 14B2 + 14B3, seen in both Raman and infrared spectra.", "Only a few kinds of bond are examined in naming a mode's motion, so it may also stretch others.", "The lines are at their harmonic, transverse frequencies. Stability away from Γ wasn't calculated. Intensities are areas, averaged over directions and for a mole of the formula as it's written. A relative one has the largest as 100, and is null where symmetry forbids the line. Brackets give the direction of the field that is absorbed. Only the main shares of the kinetic energy are given.", "Harmonic stretches of bonds to H lie several per cent above the real ones.", "The remaining notes are on the crystal's structure and ground state.", "The gap in r²SCAN is typically 20 to 30% too narrow, by our tests."], "values": {"infrared_active_lines": 42, "strongest_line_cm-1": 3531, "its_intensity_km_per_mol": 709, "total_intensity_km_per_mol": 3908, "highest_polar_longitudinal_frequency_cm-1": 3621, "lines": [{"frequency_cm-1": 112, "symmetry": "A", "relative_intensity": null, "raman_active": true, "kinetic_energy": "O 86%", "motion": "shifts OH groups"}, {"frequency_cm-1": 172, "symmetry": "A", "relative_intensity": null, "raman_active": true, "kinetic_energy": "O 85%", "motion": "shifts OH groups"}, {"frequency_cm-1": 231, "symmetry": "B3 (∥ a)", "relative_intensity": 4, "raman_active": true, "kinetic_energy": "O 94%", "motion": "shifts OH groups"}, {"frequency_cm-1": 244, "symmetry": "B2 (∥ b)", "relative_intensity": 1, "raman_active": true, "kinetic_energy": "O 91%", "motion": "shifts OH groups"}, {"frequency_cm-1": 253, "symmetry": "B1 (∥ c)", "relative_intensity": 0, "raman_active": true, "kinetic_energy": "O 87%", "motion": "shifts OH groups"}, {"frequency_cm-1": 297, "symmetry": "B2 (∥ b)", "relative_intensity": 2, "raman_active": true, "kinetic_energy": "O 89%", "motion": "shifts OH groups"}, {"frequency_cm-1": 300, "symmetry": "B1 (∥ c)", "relative_intensity": 0, "raman_active": true, "kinetic_energy": "O 78%, Be 17%", "motion": "shifts OH groups"}, {"frequency_cm-1": 300, "symmetry": "B3 (∥ a)", "relative_intensity": 0, "raman_active": true, "kinetic_energy": "O 86%", "motion": "shifts OH groups"}, {"frequency_cm-1": 353, "symmetry": "A", "relative_intensity": null, "raman_active": true, "kinetic_energy": "O 68%, Be 24%", "motion": "shifts OH groups"}, {"frequency_cm-1": 355, "symmetry": "B1 (∥ c)", "relative_intensity": 0, "raman_active": true, "kinetic_energy": "O 91%", "motion": "shifts OH groups"}, {"frequency_cm-1": 370, "symmetry": "A", "relative_intensity": null, "raman_active": true, "kinetic_energy": "O 66%, Be 26%", "motion": "shifts OH groups"}, {"frequency_cm-1": 371, "symmetry": "B2 (∥ b)", "relative_intensity": 0, "raman_active": true, "kinetic_energy": "O 90%", "motion": "shifts OH groups"}, {"frequency_cm-1": 382, "symmetry": "B3 (∥ a)", "relative_intensity": 0, "raman_active": true, "kinetic_energy": "O 86%", "motion": "shifts OH groups"}, {"frequency_cm-1": 414, "symmetry": "A", "relative_intensity": null, "raman_active": true, "kinetic_energy": "O 93%", "motion": "shifts OH groups"}, {"frequency_cm-1": 437, "symmetry": "B1 (∥ c)", "relative_intensity": 15, "raman_active": true, "kinetic_energy": "O 82%", "motion": "shifts OH groups"}, {"frequency_cm-1": 458, "symmetry": "B3 (∥ a)", "relative_intensity": 0, "raman_active": true, "kinetic_energy": "O 57%, Be 23%, H 20%", "motion": "shifts OH groups"}, {"frequency_cm-1": 462, "symmetry": "A", "relative_intensity": null, "raman_active": true, "kinetic_energy": "O 83%", "motion": "shifts OH groups"}, {"frequency_cm-1": 473, "symmetry": "B2 (∥ b)", "relative_intensity": 0, "raman_active": true, "kinetic_energy": "O 60%, Be 26%", "motion": "shifts OH groups"}, {"frequency_cm-1": 555, "symmetry": "B2 (∥ b)", "relative_intensity": 0, "raman_active": true, "kinetic_energy": "O 82%", "motion": "shifts OH groups"}, {"frequency_cm-1": 559, "symmetry": "B3 (∥ a)", "relative_intensity": 1, "raman_active": true, "kinetic_energy": "O 81%", "motion": "shifts OH groups"}, {"frequency_cm-1": 597, "symmetry": "B1 (∥ c)", "relative_intensity": 15, "raman_active": true, "kinetic_energy": "H 81%", "motion": "turns OH groups"}, {"frequency_cm-1": 659, "symmetry": "B1 (∥ c)", "relative_intensity": 0, "raman_active": true, "kinetic_energy": "O 90%", "motion": "shifts OH groups"}, {"frequency_cm-1": 671, "symmetry": "B3 (∥ a)", "relative_intensity": 0, "raman_active": true, "kinetic_energy": "H 56%, O 29%, Be 15%", "motion": "turns OH groups"}, {"frequency_cm-1": 677, "symmetry": "B2 (∥ b)", "relative_intensity": 9, "raman_active": true, "kinetic_energy": "H 53%, Be 25%, O 21%", "motion": "stretches Be–O"}, {"frequency_cm-1": 687, "symmetry": "A", "relative_intensity": null, "raman_active": true, "kinetic_energy": "Be 47%, H 35%, O 18%", "motion": "stretches Be–O"}, {"frequency_cm-1": 710, "symmetry": "A", "relative_intensity": null, "raman_active": true, "kinetic_energy": "Be 48%, H 30%, O 22%", "motion": "stretches Be–O"}, {"frequency_cm-1": 722, "symmetry": "A", "relative_intensity": null, "raman_active": true, "kinetic_energy": "Be 49%, O 26%, H 25%", "motion": "stretches Be–O"}, {"frequency_cm-1": 735, "symmetry": "B2 (∥ b)", "relative_intensity": 28, "raman_active": true, "kinetic_energy": "Be 61%, O 30%", "motion": "stretches Be–O"}, {"frequency_cm-1": 737, "symmetry": "B3 (∥ a)", "relative_intensity": 6, "raman_active": true, "kinetic_energy": "Be 66%, O 27%", "motion": "stretches Be–O"}, {"frequency_cm-1": 744, "symmetry": "B1 (∥ c)", "relative_intensity": 52, "raman_active": true, "kinetic_energy": "Be 66%, O 31%", "motion": "stretches Be–O"}, {"frequency_cm-1": 762, "symmetry": "A", "relative_intensity": null, "raman_active": true, "kinetic_energy": "H 44%, Be 38%, O 18%", "motion": "stretches Be–O"}, {"frequency_cm-1": 765, "symmetry": "B2 (∥ b)", "relative_intensity": 5, "raman_active": true, "kinetic_energy": "H 48%, Be 45%", "motion": "stretches Be–O"}, {"frequency_cm-1": 771, "symmetry": "B3 (∥ a)", "relative_intensity": 26, "raman_active": true, "kinetic_energy": "Be 61%, H 22%, O 17%", "motion": "stretches Be–O"}, {"frequency_cm-1": 804, "symmetry": "B2 (∥ b)", "relative_intensity": 11, "raman_active": true, "kinetic_energy": "Be 51%, H 35%", "motion": "stretches Be–O"}, {"frequency_cm-1": 813, "symmetry": "B3 (∥ a)", "relative_intensity": 31, "raman_active": true, "kinetic_energy": "H 45%, Be 41%", "motion": "stretches Be–O"}, {"frequency_cm-1": 850, "symmetry": "B1 (∥ c)", "relative_intensity": 4, "raman_active": true, "kinetic_energy": "Be 42%, H 42%, O 16%", "motion": "stretches Be–O"}, {"frequency_cm-1": 866, "symmetry": "A", "relative_intensity": null, "raman_active": true, "kinetic_energy": "H 71%, Be 19%", "motion": "turns OH groups"}, {"frequency_cm-1": 903, "symmetry": "B1 (∥ c)", "relative_intensity": 0, "raman_active": true, "kinetic_energy": "Be 66%, H 20%", "motion": "stretches Be–O"}, {"frequency_cm-1": 928, "symmetry": "B3 (∥ a)", "relative_intensity": 0, "raman_active": true, "kinetic_energy": "H 69%, Be 25%", "motion": "turns OH groups"}, {"frequency_cm-1": 934, "symmetry": "B1 (∥ c)", "relative_intensity": 4, "raman_active": true, "kinetic_energy": "H 49%, Be 44%"}, {"frequency_cm-1": 943, "symmetry": "B2 (∥ b)", "relative_intensity": 23, "raman_active": true, "kinetic_energy": "H 70%, Be 19%", "motion": "turns OH groups"}, {"frequency_cm-1": 1085, "symmetry": "A", "relative_intensity": null, "raman_active": true, "kinetic_energy": "H 86%", "motion": "turns OH groups"}, {"frequency_cm-1": 1103, "symmetry": "A", "relative_intensity": null, "raman_active": true, "kinetic_energy": "H 85%", "motion": "turns OH groups"}, {"frequency_cm-1": 1108, "symmetry": "B1 (∥ c)", "relative_intensity": 22, "raman_active": true, "kinetic_energy": "H 92%", "motion": "turns OH groups"}, {"frequency_cm-1": 1116, "symmetry": "B3 (∥ a)", "relative_intensity": 29, "raman_active": true, "kinetic_energy": "H 84%", "motion": "turns OH groups"}, {"frequency_cm-1": 1129, "symmetry": "B2 (∥ b)", "relative_intensity": 15, "raman_active": true, "kinetic_energy": "H 80%", "motion": "turns OH groups"}, {"frequency_cm-1": 1135, "symmetry": "B1 (∥ c)", "relative_intensity": 12, "raman_active": true, "kinetic_energy": "H 93%", "motion": "turns OH groups"}, {"frequency_cm-1": 1137, "symmetry": "B2 (∥ b)", "relative_intensity": 0, "raman_active": true, "kinetic_energy": "H 81%", "motion": "turns OH groups"}, {"frequency_cm-1": 1177, "symmetry": "B3 (∥ a)", "relative_intensity": 0, "raman_active": true, "kinetic_energy": "H 85%", "motion": "turns OH groups"}, {"frequency_cm-1": 3489, "symmetry": "B2 (∥ b)", "relative_intensity": 30, "raman_active": true, "kinetic_energy": "H 94%", "motion": "stretches O–H"}, {"frequency_cm-1": 3489, "symmetry": "A", "relative_intensity": null, "raman_active": true, "kinetic_energy": "H 94%", "motion": "stretches O–H"}, {"frequency_cm-1": 3528, "symmetry": "B1 (∥ c)", "relative_intensity": 26, "raman_active": true, "kinetic_energy": "H 94%", "motion": "stretches O–H"}, {"frequency_cm-1": 3531, "symmetry": "B3 (∥ a)", "relative_intensity": 100, "raman_active": true, "kinetic_energy": "H 94%", "motion": "stretches O–H"}, {"frequency_cm-1": 3559, "symmetry": "B1 (∥ c)", "relative_intensity": 18, "raman_active": true, "kinetic_energy": "H 94%", "motion": "stretches O–H"}, {"frequency_cm-1": 3560, "symmetry": "B3 (∥ a)", "relative_intensity": 0, "raman_active": true, "kinetic_energy": "H 94%", "motion": "stretches O–H"}, {"frequency_cm-1": 3570, "symmetry": "A", "relative_intensity": null, "raman_active": true, "kinetic_energy": "H 94%", "motion": "stretches O–H"}, {"frequency_cm-1": 3582, "symmetry": "B2 (∥ b)", "relative_intensity": 57, "raman_active": true, "kinetic_energy": "H 94%", "motion": "stretches O–H"}]}, "structure": {"cell": {"a": 4.506, "b": 4.632, "c": 6.964}, "sites": [["Be", "4a", 0.0373, 0.1992, 0.1265], ["O", "4a", 0.1573, 0.9059, 0.2274], ["O", "4a", 0.1811, 0.6099, 0.5513], ["H", "4a", 0.1443, 0.0781, 0.7822], ["H", "4a", 0.2277, 0.4067, 0.5701]], "relaxed_in": "r²SCAN", "starting_structure": "a measured one from the Crystallography Open Database"}, "ground_state": {"method": "r²SCAN", "program": "dft", "energy_above_hull_meV_per_atom": 0, "magnetic_order": "none"}, "notes_on_the_results": {"notes": ["The Born charges, as means over directions and each element's atoms, are 1.77 for Be, −1.42 for O and 0.54 for H. A line's dipole needn't follow from the mean Born charges, since their principal values run from −1.71 to −1.12 for O and from 0.32 to 0.93 for H."]}, "run_times": {"this_property": ["r²SCAN DFPT Γ-point phonons, permittivity and Born charges with their ground state (20 atoms, 72 k-points, further k-points of its own for the field's response): 14 s on 16 vCPUs (AMD EPYC)."]}}